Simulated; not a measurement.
{"formula": "Ti3Ir2Cu", "space_group": "Cmmm", "property": "plasma frequency and Fermi velocity", "method": {"name": "r²SCAN", "program": "The DFT code and BoltzTraP2 26.3.1", "known_error": "In our tests on 28 metals, its plasma frequencies missed the measured ones by 13% in the median and were mostly too high, most of all in the magnets Fe and FeSn, at 1.7 and 2.6 times the measured."}, "notes": ["BoltzTraP2 interpolated the bands from 375 irreducible k-points. The sums over the Fermi surface are at 300 K, without spin–orbit coupling. The plasma frequency is Drude's, unscreened. All electrons are taken to have one mean free path λ, which isn't calculated. Correlations that make electrons heavier are left out."], "caution": "The crystal's structure or ground state is in some doubt; see the notes after the results.", "values": {"plasma_frequency_eV": 3.42, "rms_fermi_velocity_1e5_m_per_s": 3.78, "resistivity_times_mean_free_path_1e-16_ohm_m2": 16.7, "lowest_plasma_frequency_eV": 2.89, "highest_plasma_frequency_eV": 3.98, "resistivity_times_mean_free_path_along_best_axis_1e-16_ohm_m2": 13.1, "resistivity_times_mean_free_path_along_worst_axis_1e-16_ohm_m2": 22.5}, "structure": {"cell": {"a": 4.435, "b": 13.303, "c": 2.973}, "sites": [["Ti", "2a", 0, 0, 0], ["Ti", "4i", 0, 0.3376, 0], ["Ir", "4j", 0, 0.1691, 0.5], ["Cu", "2c", 0.5, 0, 0.5]], "relaxed_in": "r²SCAN", "starting_structure": "a calculated one from the Alexandria database"}, "ground_state": {"method": "r²SCAN", "program": "dft", "energy_above_hull_meV_per_atom": 12, "magnetic_order": "none"}, "notes_on_the_results": {"notes": ["The plasma frequency is 3.98 eV along c, 3.31 along a and 2.89 along b, with a root mean square of 3.42. On their own k-mesh, these sums have 0.46 states per eV and atom at the Fermi level.", "The resistivity times λ is 13.1 × 10⁻¹⁶ Ω m² along c, 16.9 along a and 22.5 along b, with a harmonic mean of 16.7.", "The remaining notes are on the crystal's structure and ground state.", "The crystal's relaxation moved far from the starting structure."]}, "run_times": {"this_property": ["r²SCAN single point with band energies, 2 runs (6 atoms, 486 k-points): 17 s (bands at 156 k-points) and 28 s (bands at 320 k-points) on 4 vCPUs (AMD EPYC).", "r²SCAN single point with band energies (6 atoms, 486 k-points, bands at 375 k-points): 10 s on 16 vCPUs (AMD EPYC).", "BoltzTraP2, band interpolation and Boltzmann transport, 2 runs (6 atoms, 7 bands): 5 s (156 irreducible k-points) and 5 s (375 irreducible k-points) on 4 vCPUs (Intel Xeon).", "Together these used 6.3 vCPU-minutes."]}}